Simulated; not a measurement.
{"formula": "CdSb", "space_group": "Pbca", "property": "relaxed structure and ground state", "method": {"name": "vdW-DF2", "program": "VASP 6.6.1", "in_general": "The crystal is relaxed with density functional theory in VASP, a plane-wave PAW code, using vdW-DF2, a nonlocal van der Waals functional, with spin. DFT starts from a learned potential's guess (PET-MAD or PET-OMat) where that lies near the starting structure, and from the starting structure too where the guess goes far. A few collinear magnetic orders are tried wherever a moment survives, and the relaxation keeps the starting symmetry unless such an order lowers it. All this is at 0 K, for perfectly ordered crystals, without zero-point energy, spin–orbit coupling or a Hubbard U. VASP gives the energies, forces and stresses, and our own optimiser moves the atoms and the cell, with the stress corrected for the finite cutoff."}, "structure": {"cell": {"a": 7.103, "b": 8.617, "c": 8.967}, "sites": [["Cd", "8c", 0.063, 0.128, 0.1342], ["Sb", "8c", 0.1343, 0.5739, 0.8982]], "relaxed_in": "vdW-DF2", "starting_structure": "a measured one from the Crystallography Open Database", "before_relaxation": {"space_group": "Pbca", "cell": {"a": 6.471, "b": 8.253, "c": 8.526}, "sites": [["Cd", "8c", 0.044, 0.119, 0.128], ["Sb", "8c", 0.136, 0.572, 0.892]]}}, "values": {"volume_Å3_per_atom": 34.3, "density_g_per_cm3": 5.67, "formation_energy_eV_per_atom": -0.049, "band_gap_eV": 0.0, "magnetic_order": "none"}, "measured": ["Measured at an unlisted temperature: a = 6.471 Å, b = 8.253 Å and c = 8.526 Å (Wyckoff, Crystal Structures, volume 1, 1963; COD 9008881). The relaxed volume is 20.5% larger. In the measured cell, the relaxed fractional coordinates put every atom within 0.16 Å of its measured place."], "notes_on_the_results": {"notes": ["Relaxed CdSb: space group Pbca, 16 atoms in the primitive cell, 34.30 Å³ per atom, 5.67 g/cm³", "Neighbours: Cd has 4 Sb (3 at 2.94 to 3.05 and 1 at 3.52 Å) and 1 Cd at 3.39 Å. Sb has 1 Sb at 2.93 Å and 4 Cd (3 at 2.94 to 3.05 and 1 at 3.52 Å).", "Formation energy: −0.049 eV per atom, from hcp Cd (space group P6_3/mmc) and rhombohedral Sb (space group R-3m).", "Magnetism: no moments survive from a start with parallel spins.", "Band gap (vdW-DF2): none, as the valence and conduction bands overlap, by at least 0.13 eV. The density of states at the Fermi level, averaged over about 0.1 eV, is 0.04 per eV per atom."]}, "run_times": {"this_calculation": ["VASP, vdW-DF2 single point, 4 runs (16 atoms): from 1.8 min (12 k-points, spin-polarised, light settings) to 3.9 min (96 k-points) on 32 vCPUs, summing to 11 min.", "The learned potential PET-OMat, finite-difference Hessian to precondition DFT's relaxation (16 atoms): 15 s on 4 vCPUs (AMD EPYC).", "VASP, vdW-DF2 relaxation (16 atoms, 24 k-points, 6 steps): 8.7 min on 32 vCPUs (AMD EPYC).", "VASP, vdW-DF2 single point with band energies (16 atoms, 96 k-points, bands at 297 k-points): 40 min on 32 vCPUs (AMD EPYC).", "Together these used 32 vCPU-hours."]}}